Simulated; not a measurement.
{"formula": "In2Te2Se", "space_group": "Cc", "property": "surface energy and band edges", "of": {"face": "(0 1 0)", "termination": "TeSe, with In at 0.14 Å beneath it as cut"}, "method": {"name": "r²SCAN+rVV10 on a slab, with HSE06 for the band edges that are marked so", "program": "dft", "known_error": "In our tests on ten faces, ionisation energies were on average 0.4 eV off in HSE06 and 0.8 in r²SCAN, and up to 1.1 and 1.7 too low (MgO), and seven faces' affinities 0.3 and 0.4 eV off on average, and up to 0.9 and 1.2; the surface energy is untested."}, "notes": ["The cut breaks 3.8 In–Te (2.83 Å) bonds per nm², for the two new faces together.", "The slab is bare and stoichiometric. A learned potential (PET-OMat) chose its cut and starting positions, from which r²SCAN+rVV10 relaxed it, with its middle held. A reconstruction may have been missed.", "The remaining notes are on the crystal's structure and ground state.", "The gap in r²SCAN+rVV10 is typically 20 to 30% too narrow, by our tests.", "With spin–orbit coupling a gap in r²SCAN+rVV10 is usually too narrow, so it needn't be nearer the real one than the gap without."], "structure": {"cell": {"a": 7.445, "b": 12.829, "c": 7.536, "beta": 109.44}, "sites": [["In", "4a", 0, 0.0895, 0], ["In", "4a", 0.046, 0.2575, 0.5094], ["Te", "4a", 0.1494, 0.2773, 0.9034], ["Te", "4a", 0.1939, 0.076, 0.3937], ["Se", "4a", 0.1397, 0.4185, 0.3629]], "relaxed_in": "r²SCAN+rVV10", "starting_structure": "a calculated one, made by putting other elements into a structure from the Materials Project or the Crystallography Open Database and relaxing it with the learned potential PET-OMat", "slab": {"atoms": 30, "thickness_A": 19.2, "surface_cell": {"a": 7.45, "b": 7.54, "gamma": 70.6}}}, "values": {"surface_energy_J_per_m2": 0.41, "ionisation_energy_eV": 5.46, "electron_affinity_eV": 4.16, "ionisation_energy_hse06_eV": 5.68, "electron_affinity_hse06_eV": 4.0, "gap_at_face_eV": 1.3, "tensile_surface_stress_averaged_over_directions_N_per_m": 0.0, "outer_atoms_move_out_from_slab_middle_A": {"Se": -0.07, "Te": 0.21}}, "ground_state": {"method": "r²SCAN+rVV10", "program": "dft", "energy_above_hull_meV_per_atom": 11, "magnetic_order": "none"}, "notes_on_the_results": {"notes": ["The values leave out spin–orbit coupling, which takes the crystal's gap from 1.30 to 1.13 eV, and can move both band edges."]}, "run_times": {"this_property": ["The learned potential PET-OMat, first guess at the structure, which DFT may not use (10 atoms): 8 s on 4 vCPUs (Intel Xeon).", "The learned potential PET-OMat, screening and relaxations of candidate slabs, 4 runs (at most 128 atoms): from 81 s (1 face) to 5.5 min (14 faces) on 16 vCPUs (AMD EPYC), summing to 10 min.", "r²SCAN+rVV10 relaxation in a fixed cell, 2 runs (9 k-points, cell with vacuum): 1.9 min (20 atoms, 6 steps) and 2.0 min (30 atoms, 5 steps) on 4 vCPUs (Intel Xeon).", "r²SCAN+rVV10 relaxation in a fixed cell, 3 runs (cell with vacuum): from 3.1 min (40 atoms, 6 k-points, 15 steps) to 7.0 min (60 atoms, 15 k-points, 8 steps) on 16 vCPUs, summing to 13 min.", "r²SCAN+rVV10 single point, 15 runs: from 14 s (10 atoms, 54 k-points) to 8.6 min (50 atoms, 9 k-points, cell with vacuum) on 4 vCPUs, summing to 32 min.", "r²SCAN+rVV10 single point, 2 runs: 8 s (40 atoms, 64 k-points, cell with vacuum) and 9 s (20 atoms, 400 k-points) on one H100 GPU.", "r²SCAN+rVV10 single point, 13 runs: from 20 s (20 atoms, 36 k-points) to 13 min (100 atoms, 24 k-points, cell with vacuum) on 16 vCPUs, summing to 47 min.", "r²SCAN+rVV10 single point with band energies, 2 runs (cell with vacuum): 47 s (30 atoms, 9 k-points, bands at 20 k-points) and 8.1 min (60 atoms, 40 k-points, bands at 17 k-points) on 16 vCPUs (AMD EPYC).", "r²SCAN+rVV10 single point with band energies, 2 runs (10 atoms, bands at 1 k-point): 19 s (3×3×3 k-mesh) and 29 s (60 k-points) on 4 vCPUs.", "HSE06 single point with band energies (10 atoms, 60 k-points, bands at 3 k-points): 33 s on 32 vCPUs (AMD EPYC).", "HSE06 single point (20 atoms, 4 k-points, cell with vacuum): 6.0 min on 16 vCPUs (AMD EPYC).", "HSE06 single point (40 atoms, 6 k-points, cell with vacuum): 38 min on 32 vCPUs (AMD EPYC).", "Together these used 46 vCPU-hours and 17 s of an H100.", "These runs were for 7 cuts of its faces together."]}}